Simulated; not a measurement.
{"formula": "Au2RuF8", "space_group": "P-1", "property": "lattice thermal conductivity", "of": {"temperature_K": 300}, "method": {"name": "harmonic phonons by finite displacements in r²SCAN+rVV10", "program": "Our DFT code for the forces and phonopy 4.13 for the interpolation, with our own scripts for the force constants and sums", "known_error": "In our tests of r²SCAN, 11 of 136 crystals with a measured structure had an imaginary mode, and in 7 crystals whose lowest mode was at 20i to 73i cm⁻¹, VASP's lay within 9 cm⁻¹ of it."}, "notes": ["The electrons are smeared by 0.15 eV, which weakens any anomaly that comes from the Fermi surface.", "The k-points can move a metal's low modes far: in our tests a denser mesh raised one by half in one metal, and made a large imaginary one real in another.", "The spectrum is that of this magnetic state, and weak moments that the real metal lacks could hide an instability.", "Wavevectors q are in the reciprocal axes of the conventional cell.", "The values leave out spin–orbit coupling.", "The remaining notes are on the crystal's structure and ground state.", "Without a U, r²SCAN+rVV10 can turn an insulating oxide or halide with moments into a metal.", "The magnetic orders were compared without spin–orbit coupling, which is strong on Ru, and can change which is lowest.", "r²SCAN+rVV10 can give a metal moments that are too large, or that the real one lacks, and can choose the wrong order."], "caution": "The crystal's structure or ground state is in some doubt; see the notes after the results.", "values": {"conductivity_W_per_m_K": null}, "structure": {"cell": {"a": 5.43, "b": 6.144, "c": 5.459, "alpha": 98.36, "beta": 67.56, "gamma": 110.95}, "sites": [["Au", "2i", 0.2384, 0.5901, 0.5324], ["Ru", "1a", 0, 0, 0], ["F", "2i", 0.171, 0.9025, 0.6408], ["F", "2i", 0.2913, 0.2862, 0.941], ["F", "2i", 0.2026, 0.8658, 0.1029], ["F", "2i", 0.3446, 0.3051, 0.4172]], "relaxed_in": "r²SCAN+rVV10", "starting_structure": "a calculated one from the Alexandria database"}, "ground_state": {"method": "r²SCAN+rVV10", "program": "our DFT code", "energy_above_hull_meV_per_atom": 47, "magnetic_order": "antiferromagnetic"}, "notes_on_the_results": {"notes": ["No conductivity was calculated, since the Boltzmann equation needs every phonon to be real.", "There are imaginary modes at 2 of the 8 wavevectors that were calculated. The lowest calculated mode is 40i cm⁻¹ at q = (1/2, 0, 0). It has 71% of its kinetic energy on F and 29% on Au. F moves furthest. So in r²SCAN the crystal would distort at 0 K, but that functional can invent such a mode in a magnetic metal. In our test it gave a stable ferromagnet (hcp Co) a mode of about 250i cm⁻¹ in two codes, where PBEsol has a real one at 266 cm⁻¹.", "The remaining notes are on the crystal's structure and ground state.", "The crystal's relaxation moved far from the starting structure.", "Spin–orbit coupling takes the ground state's density of states at the Fermi level from 0.12 to 0.16 per eV per atom."]}, "run_times": {"this_property": ["Our DFT code, r²SCAN+rVV10 single point, 236 runs (spin-polarised): from 95 s (22 atoms, 240 k-points) to 12 min (44 atoms, 280 k-points) on 16 vCPUs (AMD EPYC), summing to 16 h.", "phonopy, phonon spectrum and thermal properties from given force constants (11 atoms): 3 s on 4 vCPUs (AMD EPYC).", "phonopy, phonon density of states from given force constants (11 atoms): 2 s on 4 vCPUs (AMD EPYC).", "Together these used 261 vCPU-hours."]}}